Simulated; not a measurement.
{"formula": "SrCaSn", "space_group": "P6_3/mmc", "property": "relaxed structure and formation energy", "method": {"name": "r²SCAN", "program": "dft", "known_error": "On alloys and other crystals with few anions or none in our tests, it missed measured formation enthalpies by 0.05 eV per atom and volumes by 1.5% on average. Its competing phases and elements may have used any of our builds. Put on one zero, their energies agreed within 0.13 meV per atom in nine of ten, but about one magnetic run in fifty ended in another state."}, "notes": ["A learned potential took the relaxation's first steps, and DFT finished it. No distortion of lower symmetry was looked for, except any that an order of spins or orbitals brings, so the crystal may be unstable against one.", "The values with spin–orbit coupling rest on a further run, with no atom moved. All the others leave it out.", "The hull is built from a list of measured and predicted phases of these elements, in the same method. Most of those were relaxed by a learned potential and then loosely by DFT, which in a few left the potential's cell as it was.", "The states at the Fermi level are averaged over about 0.1 eV.", "The formation energy is relative to fcc Sr (ferromagnetic in r²SCAN, unlike the real metal; the moments lower that metal by about 8 meV per Sr atom), fcc Ca and grey Sn.", "r²SCAN puts grey tin, the reference for Sn, about 0.1 eV per atom too far below white tin, the metal (against the real difference in Mehl et al., arXiv:2010.07168). So a metal's formation energy can be about 0.1 eV too high for each Sn atom, as our fit to measured intermetallics also finds, with a wide scatter. That changes its energy above the hull only where elemental Sn is a competing phase."], "structure": {"cell": {"a": 5.464, "c": 7.738}, "sites": [["Sr", "2a", 0, 0, 0], ["Ca", "2c", "1/3", "2/3", 0.25], ["Sn", "2d", "1/3", "2/3", 0.75]], "relaxed_in": "r²SCAN", "before_relaxation": {"source": "a calculated one from the Open Quantum Materials Database", "space_group": "P6_3/mmc", "cell": {"a": 5.483, "c": 7.721}, "sites": [["Sr", "2a", 0, 0, 0], ["Ca", "2c", "1/3", "2/3", 0.25], ["Sn", "2d", "1/3", "2/3", 0.75]]}}, "values": {"formation_energy_eV_per_atom": -0.742, "energy_above_hull_meV_per_atom": 66, "cohesive_energy_eV_per_atom": 3.12, "band_gap_eV": 0.0, "states_at_fermi_level_per_eV_per_atom": 0.08, "unenhanced_sommerfeld_coefficient_mJ_per_K2_per_mol_of_atoms": 0.2, "density_g_per_cm3": 4.09, "volume_Å3_per_atom": 33.34, "magnetic_order": "none", "formation_energy_with_spin_orbit_eV_per_atom": -0.743, "band_gap_with_spin_orbit_eV": 0.0, "states_at_fermi_level_with_spin_orbit_per_eV_per_atom": 0.08, "dimensions_of_bonding": 3, "is_polar": false, "nearest_neighbours_Å": {"Ca–Sn": 3.15, "Sr–Ca": 3.7}, "neighbours": {"Sr": "6 Ca at 3.70 Å, 6 Sn at 3.70 Å and 2 Sr at 3.87 Å", "Ca": "5 Sn (3 at 3.15 and 2 at 3.87 Å) and 6 Sr at 3.70 Å", "Sn": "5 Ca (3 at 3.15 and 2 at 3.87 Å) and 6 Sr at 3.70 Å"}, "lowest_mixture_of_other_formulas": [{"formula": "SrCa3Sn2", "space_group": "Pmc2_1", "share_of_atoms": 0.667, "formation_energy_eV_per_atom": -0.781, "structure_is_from": "Alexandria"}, {"formula": "Sr2Sn", "space_group": "Pnma", "share_of_atoms": 0.333, "formation_energy_eV_per_atom": -0.753, "structure_is_from": "the Materials Project"}], "energy_above_that_mixture_meV_per_atom": 30}, "measured": ["Measured on SrCaSn (Pnma): volume 35.12 Å³/atom (diffraction)."], "notes_on_the_results": {"notes": ["The crystal lies 66 meV per atom above another structure of this formula, a measured one (COD 1528699) in space group Pnma. That structure has a formation energy of −0.808 eV per atom and 35.0 Å³ per atom, and is listed with 12 atoms in its primitive cell. On its own mesh of k-points, that structure's gap is 0.6 eV in r²SCAN (a full calculation, which looks between those k-points, may find it up to 1 eV narrower, or closed).", "No moments survive from a start with parallel spins.", "It has no gap, as the valence and conduction bands overlap, by at least 0.60 eV.", "With spin–orbit coupling it has no gap, as the valence and conduction bands overlap by at least 0.59 eV. Without it there is none, as they overlap by at least 0.60 eV. The two overlaps come from different k-points, so a change in them needn't all be the coupling's."]}, "run_times": {"relaxation_and_ground_state": ["The learned potential PET-MAD, first guess at the structure, which DFT may not use (6 atoms): 13 s on 4 vCPUs (Intel Xeon).", "r²SCAN single point, 4 runs (6 atoms): from 7 s (245 k-points, light settings) to 12 s (567 k-points) on 4 vCPUs (Intel Xeon), summing to 40 s.", "r²SCAN relaxation (6 atoms, 245 k-points, 5 steps): 14 s on 4 vCPUs (Intel Xeon).", "r²SCAN single point with band energies, 3 runs (6 atoms, 245 k-points): from 12 s (bands at 32 k-points) to 13 s (bands at 109 k-points) on 4 vCPUs (Intel Xeon), summing to 37 s.", "r²SCAN single point with band energies (6 atoms, 245 k-points, bands at 305 k-points): 12 s on 16 vCPUs (Intel Xeon).", "r²SCAN single point with density of states (6 atoms, 108 k-points, 864-point k-mesh for the density of states): 10 s on 4 vCPUs (Intel Xeon).", "r²SCAN+SOC single point with density of states (6 atoms, 108 k-points, 864-point k-mesh for the density of states): 24 s on 16 vCPUs (Intel Xeon).", "r²SCAN+SOC single point with band energies (6 atoms, 108 k-points, bands at 11 k-points): 16 s on 4 vCPUs (Intel Xeon).", "Together these used 18 vCPU-minutes."]}}